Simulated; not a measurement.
{"formula": "SbTeI", "space_group": "C2/m", "property": "an insulator's band gap by Slater's half-occupation idea, a semilocal stand-in for GW", "method": {"name": "the DFT-1/2 method, starting from the crystal as relaxed in r²SCAN+rVV10", "program": "VASP 6.6.1; Quantum ESPRESSO 7.5 for the free atoms' tabulated potentials", "run_in": "PBEsol-1/2", "in_general": "Ferreira, Marques and Teles's method (2008) adds to PBEsol the change in an atom's potential on losing half an electron, cut off to give the widest gap. It is self-consistent, without spin–orbit coupling. Against Tran and Blaha's measured gaps (2017), ours average 0.3 eV too wide for 32 semiconductors (at worst 1.0), and too narrow for five wide-gap oxides (0.5), seven wide-gap halides (1.0), and copper(I) oxide and halides (0.9). Quantum ESPRESSO's atomic code gives that change in the potential, and VASP the levels. Our own scripts trim the change, add it to the PAW data, choose the shells and radii, and find the band edges.", "caveats": ["Its base functional and its rule for d shells were kept here partly because the alternatives overshot measured gaps further, and this crystal may have been among those compared.", "It is sometimes given in P-1, a subgroup of this structure's C2/m."]}, "caution": "Some of these results are doubtful; see the notes after them.", "values": {"band_gap_in_PBEsol-1/2_in_eV": 1.34, "excess_of_the_least_direct_gap_over_the_band_gap_in_PBEsol-1/2_in_eV": 0.43}, "structure": {"cell": {"a": 13.865, "b": 4.25, "c": 9.355, "beta": 129.02}, "sites": [["Sb", "4i", 0.1322, 0, 0.2553], ["Te", "4i", 0.1761, 0, 0.5955], ["I", "4i", 0.4193, 0, 0.1359]], "relaxed_in": "r²SCAN+rVV10", "starting_structure": "a measured one from the Crystallography Open Database"}, "notes_on_the_results": {"notes": ["Band gap in PBEsol-1/2, by VASP, on the structure that r²SCAN+rVV10 gave: 1.34 eV, indirect, from a point near k = (0, 0.15, 0) to the zone-boundary point k = (0, 0, 0.5). The least direct gap is 1.77 eV, at the zone-boundary point k = (0, 0, 0.5). Here k is in the reciprocal axes of the conventional cell.", "In plain PBEsol, the valence top's projection on the atoms' orbitals is 61% Te p, 17% Sb p and 13% Sb s. I 5p came to hold a quarter of it once another shell had been corrected. Half an electron was taken from each of Te 5p and I 5p.", "The radii were scanned on a coarser k-mesh, where plain PBEsol gives a gap of 0.69 eV. With Te 5p's potential cut off at 1.72, 2.01 and 2.35 Å, the gap is 1.26, 1.34 and 1.25 eV, against 0.75 without it, so 2.00 Å was taken, at the peak of a curve through those. With I 5p's potential cut off at 1.73, 2.02 and 2.36 Å, the gap is 1.32, 1.34 and 1.32 eV, against 1.25 without it, so 2.02 Å was taken.", "With the correction, the projection is 62% Te p, 17% Sb s and 11% Sb p at the valence top, and 52% Sb p and 24% Te p at the conduction bottom. The tin and lead chalcogenides that we tested have such a top too, and their gaps came out too wide by about 0.6 eV or more, partly for want of spin–orbit coupling.", "Band gap in r²SCAN+rVV10 itself, by our DFT code in the ground state: 0.92 eV, indirect, from a point near k = (0, 0.15, 0) to a point near k = (0.27, 0, 0.38)."], "on_the_method": {"caveats": ["With the correction, the projection is 62% Te p, 17% Sb s and 11% Sb p at the valence top, and 52% Sb p and 24% Te p at the conduction bottom. The tin and lead chalcogenides that we tested have such a top too, and their gaps came out too wide by about 0.6 eV or more, partly for want of spin–orbit coupling."]}}, "run_times": {"this_calculation": ["VASP, PBEsol-1/2 ground state and band-edge search, with the coarser runs that choose the correction (6 atoms, 81 k-points): 9.4 min on 16 vCPUs (AMD EPYC)."]}}